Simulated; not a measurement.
{"title": "Electromigration barriers: the Rh adatom on RhSi(111)", "crystal": {"formula": "RhSi", "structure": "B20", "space group": "P2_13 (198)", "r²SCAN conventional cell's edges in Å, and its angles": [4.683, 4.683, 4.683, 90.0, 90.0, 90.0]}, "face": "An ideal cut, bare and relaxed, with no search for a reconstruction or segregation. It has Si outermost. Of this plane's 3 ideal cuts it's the lowest in r²SCAN, at the exact composition. Those cuts are all between whole layers. A face with only part of its top layer wasn't among them, and can be lower.", "method": "Plane-wave PAW DFT, in a periodic slab of 90 atoms, 8.8 Å thick, with its lowest layers held, about 15 Å of vacuum and a dipole correction, at the perfect crystal's lattice at 0 K, with no spin–orbit coupling or zero-point energy. The learned potential PET-MAD proposed the starting structures, and gives none of the values. Structures and vibrations are r²SCAN's, without spin, with 0.25 eV of Gaussian smearing and k-points about 0.21 Å⁻¹ apart. Energies are single points on an interpolated mesh that is twice as fine, extrapolated from 0.15 eV of smearing to none, each with a search for lower electronic and magnetic states at 0.32 Å⁻¹. PBEsol and RPBE take those structures, scaled to their own volumes of the crystal. The smooth cutoff's middle is 450 eV in r²SCAN and 360 eV in the others. The vibrations of form 2, the saddle of hop 2 and the saddle of hop 5 were run separately, in 19 minutes on an H100, and aren't among its listed runs.", "lab_check": "This method missed its lab check. The main method differed from 11 measured barriers of a metal's own adatom, on faces of Al, Cu, Ir, Rh and W, by 22% on average (9 too high), and gave no value for 1 more. Our limit for passing is 20%. Vacancies, formation energies and compounds' faces are unchecked.", "our_tests": "In r²SCAN, on pure metals, larger slabs moved 47 defects' easiest barriers on average by 5% of their mean size (0.29 eV at most, and 8 by over 10%), their formation energies by 10% (0.22 eV, and 22), and 39 activation energies by 4% (0.28 eV, and 7). Denser k-points moved barriers and activation energies by under 1% on average, and δD's prefactor by up to twofold. Compounds' faces weren't tested so. A search can miss a lower form or route. ", "about": "As this defect travels it carries 1 Rh atom with it. A migration barrier is the highest saddle of the lowest route found on which the defect advances without end, over the lowest form that has the same atoms, which needn't lie on that route. How much it carries depends on its number too, so the activation energy adds its formation energy, with atoms taken from or given to the bulk. That is an effective energy at 300 °C, with the chemical potentials that the bulk's single defects set at the exact composition. δD is its number per area in equilibrium, with its vibrations' entropy, times its diffusion coefficient and an atom's volume, on a terrace with no steps or thermal expansion. Neither δD nor the activation energy is given where it forms for under 0.15 eV in this slab, since a face with so cheap a defect wouldn't stay as it was cut. Rates are from classical harmonic transition-state theory, with the forms in equilibrium with each other, and are poor for barriers under about 0.15 eV. All methods use r²SCAN's vibrations of all the free atoms, in which any mode under 0.8 THz counts as that, but for a saddle's unstable one. Diffusion is that of a walk on the listed hops. A hop with no prefactor of its own takes that of r²SCAN's limiting one, and a form with no vibrations of its own takes the entropy of r²SCAN's lowest. The walk's count of parallel paths can be threefold off. The temperatures stand for a working chip, an accelerated test and the hottest step in making its wiring, at zero pressure. The current's force isn't calculated here. Lengths are in Å, volumes in Å³, charges in e and moments in μB. Bader charges are rough, and are left out where the program found their basins unstable.", "search": {"about": "The potential tried the extra atom's hops, alone and in exchange with a neighbour. The defect could have at most two further misplaced atoms or empty sites, within about 5 Å, and no deeper than 1.6 Å. That width left out its displaced neighbours. A second search, from another seed, went on from the first. It sought no saddle over 7 eV. r²SCAN screened the likely hops by single points, and refined the lowest routes by climbing-image elastic bands.", "on the potential": {"forms": 8, "elastic bands": 51}, "in r²SCAN": {"single points": 12, "relaxations": 5, "elastic bands": 6}}, "effective formation energy of its lowest form, eV": {"r²SCAN": 0.04, "PBEsol": 0.07, "RPBE": 0.0, "spread": "0.07 eV"}, "supercell": [[9.9338, 5.7353, 0.0], [-9.9338, 5.7353, 0.0], [0.0, 0.0, 24.0]], "top layers of the clean face, in r²SCAN": {"Si": {"mean Bader charge": 0.69}, "Rh": {"mean Bader charge": -0.99}}, "forms, with energies over each method's lowest": [{"form": 1, "energy, eV": {"r²SCAN": 0.0, "PBEsol": 0.0, "RPBE": 0.0}, "in r²SCAN": {"parts": [{"part": "Rh adatom", "height over the top": 0.74, "straight beneath": "Si, 2.3 down", "neighbours": {"Si": "1 at 2.31, 3 at 2.34", "Rh": "3 at 2.81"}, "Bader charge": -0.9}], "structure": {"elements, in order": "Si21Rh21Si24Rh25", "positions": [[-1.6556, 7.3948, 7.3397], [0.6093, 9.207, 7.3397], [1.0463, 6.3394, 7.3397], [-6.6226, 3.8235, 8.3348], [-4.9669, 5.483, 10.0434], [3.9206, 7.2953, 10.0434], [1.0463, 10.1629, 10.0434], [1.6556, 1.6595, 7.3397], [3.9206, 3.4717, 7.3397], [-5.5763, 6.3394, 7.3397], [6.6226, 3.8235, 8.3348], [8.2782, 5.483, 10.0434], [-2.7019, 7.2953, 10.0434], [4.3576, 4.4276, 10.0434], [4.9669, 7.3948, 7.3397], [-2.7019, 3.4717, 7.3397], [7.6689, 6.3394, 7.3397], [0.0, 3.8235, 8.3348], [1.6556, 5.483, 10.0434], [0.6093, 1.56, 10.0434], [-2.265, 4.4276, 10.0434], [-4.9669, 4.0346, 6.5], [2.6662, 8.0195, 6.5], [-7.6331, 5.1518, 6.5], [-3.3113, 5.7353, 8.1503], [1.6557, 7.8581, 9.2036], [-0.6451, 6.1077, 9.2036], [-1.0106, 8.9754, 9.2036], [-1.6557, 9.7699, 6.5], [-3.9563, 8.0195, 6.5], [5.612, 5.1518, 6.5], [0.0, 0.0, 8.1503], [-4.9669, 7.8581, 9.2036], [-7.2676, 6.1077, 9.2036], [2.3007, 3.2401, 9.2036], [1.6556, 4.0346, 6.5], [-0.645, 2.2842, 6.5], [-1.0106, 5.1518, 6.5], [3.3113, 5.7353, 8.1503], [-1.6556, 2.1228, 9.2036], [5.9775, 6.1077, 9.2036], [-4.3219, 3.2401, 9.2036], [-0.0085, 7.6426, 11.0095], [1.6728, 9.3071, 12.7462], [-6.0206, 5.3717, 12.7738], [4.3339, 8.2747, 12.7906], [-3.3114, 5.7349, 13.8362], [-1.8435, 7.3764, 15.2999], [0.7017, 9.3825, 15.2919], [1.1182, 6.2125, 15.3854], [3.3192, 1.9067, 11.0097], [4.9992, 3.5792, 12.7908], [7.2241, 5.3681, 12.7459], [-2.2712, 8.2627, 12.7735], [-0.0001, -0.0004, 13.8309], [1.4556, 1.6509, 15.2921], [3.9938, 3.5968, 15.3844], [-5.467, 6.1855, 15.3003], [-3.3109, 1.9211, 11.0095], [-1.6427, 3.5706, 12.7733], [0.6003, 5.3508, 12.791], [1.0369, 2.5299, 12.7459], [3.3112, 5.7348, 13.7153], [4.8213, 7.3951, 15.3847], [-2.6239, 3.6436, 15.3004], [7.7755, 6.1704, 15.2919], [-6.6234, 3.8174, 10.8516], [-1.6709, 5.8984, 11.9105], [-0.6729, 9.9628, 11.9108], [2.3202, 7.0505, 11.8908], [-0.0006, 7.6371, 13.4008], [-4.8456, 3.9838, 14.6387], [2.572, 8.0211, 14.5639], [-7.6539, 5.3048, 14.62], [6.6178, 3.8271, 10.8516], [-8.2919, 5.9063, 11.9108], [2.6676, 4.219, 11.8909], [-4.2731, 7.0742, 11.9104], [3.3198, 1.9156, 13.4011], [-1.5126, 9.7104, 14.6197], [-4.0608, 7.939, 14.6385], [5.6607, 5.2323, 14.5637], [0.0055, 3.8258, 10.8515], [4.9461, 5.9357, 11.8907], [-3.9902, 4.2327, 11.9104], [-0.9694, 1.3365, 11.9106], [-3.3195, 1.9169, 13.4008], [1.7007, 3.951, 14.5639], [-0.7684, 2.1896, 14.6199], [-1.0276, 5.2821, 14.6386], [3.3111, 5.7347, 16.0302]]}}}, {"form": 2, "energy, eV": {"r²SCAN": 0.13, "PBEsol": 0.29, "RPBE": 0.1}, "in r²SCAN": {"parts": [{"part": "Rh adatom", "height over the top": 1.08, "straight beneath": "Rh, 3.0 down", "neighbours": {"Si": "3 at 2.23"}}], "its vibrations' entropy over form 1's, in k": 0.1, "its share of these defects at 300 °C": 0.07}}, {"form": 3, "energy, eV": {"r²SCAN": 0.86, "PBEsol": 1.26, "RPBE": 0.75}, "in r²SCAN": {"parts": [{"part": "Rh vacancy", "site's depth under the top": 0.7}, {"part": "Rh adatom", "height over the top": 1.1, "straight beneath": "Rh, 3.0 down", "neighbours": {"Si": "2 at 2.22, 1 at 2.26"}}, {"part": "Rh adatom", "height over the top": 0.68, "straight beneath": "Si, 2.3 down", "neighbours": {"Si": "1 at 2.27, 1 at 2.32, 1 at 2.33, 1 at 2.38", "Rh": "1 at 2.80, 1 at 2.82"}}], "the parts' distances from each other": [3.18, 2.59, 3.75], "other atoms far off any site, with that distance": [["Si", 0.89]]}}, {"form": 4, "energy, eV": {"r²SCAN": 1.91, "PBEsol": 2.25, "RPBE": 1.68}, "in r²SCAN": {"parts": [{"part": "Rh vacancy", "site's depth under the top": 0.7}, {"part": "Rh adatom", "height over the top": 1.55, "straight beneath": "Rh, 7.6 down", "neighbours": {"Si": "1 at 2.19, 1 at 2.23", "Rh": "1 at 2.73"}}, {"part": "Rh adatom", "height over the top": 0.63, "straight beneath": "Si, 2.2 down", "neighbours": {"Si": "1 at 2.25, 1 at 2.27, 1 at 2.40, 1 at 2.43", "Rh": "1 at 2.73, 1 at 2.82, 1 at 2.83"}}], "the parts' distances from each other": [2.5, 2.47, 2.73]}}, {"form": 5, "energy, eV": {"r²SCAN": 1.96, "PBEsol": 1.98, "RPBE": 1.77}, "in r²SCAN": {"parts": [{"part": "Rh adatom", "height over the top": 1.2, "straight beneath": "Rh, 5.7 down", "neighbours": {"Si": "3 at 2.59", "Rh": "3 at 2.67"}, "moment": 0.15}]}}], "hops, with energies likewise": [{"hop": 1, "from form": 3, "to form": 2, "moves": ["Rh goes 2.58 Å, from off the sites to Rh's site"], "saddle, eV": {"r²SCAN": 1.76, "PBEsol": 2.1, "RPBE": 1.58}}, {"hop": 2, "from form": 3, "to form": 4, "moves": ["Rh goes 1.6 Å"], "saddle, eV": {"r²SCAN": 1.95, "PBEsol": 2.26, "RPBE": 1.69}, "r²SCAN Vineyard prefactor from form 1, THz": 13.0}, {"hop": 3, "from form": 1, "to form": 4, "moves": ["Rh goes 2.54 Å, from Rh's site to off the sites"], "saddle, eV": {"r²SCAN": 2.0, "PBEsol": 2.29, "RPBE": 1.8}, "r²SCAN Vineyard prefactor from form 1, THz": 16.0}, {"hop": 4, "from form": 2, "to form": 1, "moves": ["Rh goes 3.84 Å"], "saddle, eV": {"r²SCAN": 2.12, "PBEsol": 2.22, "RPBE": 1.86}, "r²SCAN Vineyard prefactor from form 1, THz": 13.0}, {"hop": 5, "from form": 5, "to form": 2, "moves": ["Rh goes 3.83 Å"], "saddle, eV": {"r²SCAN": 2.17, "PBEsol": 2.29, "RPBE": 1.99}, "r²SCAN Vineyard prefactor from form 1, THz": 12.0}], "directions": {"in any direction": {"the hops in one period of r²SCAN's route, each in some orientation and sense": [3, 2, 1, 1, 2, 3], "limiting hop": {"r²SCAN": 3, "PBEsol": 4, "RPBE": 3}, "migration barrier, eV": {"r²SCAN": 2.0, "PBEsol": 2.22, "RPBE": 1.8, "spread": "0.42 eV, or 21% of their mean size"}, "rates": {"r²SCAN unstable mode, i THz": 1.6, "r²SCAN Vineyard prefactor from form 1, in the fixed cell, THz": 16.0, "prefactor in a method with another limiting hop or lowest form, from r²SCAN's vibrations of those, as used, THz": {"PBEsol": 13.0}, "log10 of the passages over one such saddle each way, per second, over the number of defects in the lowest form": {"100 °C": {"r²SCAN": -13.8, "PBEsol": -16.8, "RPBE": -11.1, "spread": 5.7}, "300 °C": {"r²SCAN": -4.4, "PBEsol": -6.4, "RPBE": -2.6, "spread": 3.8}, "400 °C": {"r²SCAN": -1.8, "PBEsol": -3.5, "RPBE": -0.2, "spread": 3.3}}}, "log10 of the defect's own diffusion coefficient at 300 °C, in cm²/s": {"r²SCAN": -19.2, "PBEsol": -20.9, "RPBE": -17.3}, "limiting saddle, in r²SCAN": {"moving atoms": [{"element": "Rh", "off the straight line": 0.38, "neighbours": {"Si": "1 at 2.19, 1 at 2.26", "Rh": "1 at 2.68"}, "Bader charge": -0.86}], "structure": {"elements, in order": "Si21Rh21Si24Rh25", "positions": [[-1.6556, 7.3948, 7.3397], [0.6093, 9.207, 7.3397], [1.0463, 6.3394, 7.3397], [-6.6226, 3.8235, 8.3348], [-4.9669, 5.483, 10.0434], [3.9206, 7.2953, 10.0434], [1.0463, 10.1629, 10.0434], [1.6556, 1.6595, 7.3397], [3.9206, 3.4717, 7.3397], [-5.5763, 6.3394, 7.3397], [6.6226, 3.8235, 8.3348], [8.2782, 5.483, 10.0434], [-2.7019, 7.2953, 10.0434], [4.3576, 4.4276, 10.0434], [4.9669, 7.3948, 7.3397], [-2.7019, 3.4717, 7.3397], [7.6689, 6.3394, 7.3397], [0.0, 3.8235, 8.3348], [1.6556, 5.483, 10.0434], [0.6093, 1.56, 10.0434], [-2.265, 4.4276, 10.0434], [-4.9669, 4.0346, 6.5], [2.6662, 8.0195, 6.5], [-7.6331, 5.1518, 6.5], [-3.3113, 5.7353, 8.1503], [1.6557, 7.8581, 9.2036], [-0.6451, 6.1077, 9.2036], [-1.0106, 8.9754, 9.2036], [-1.6557, 9.7699, 6.5], [-3.9563, 8.0195, 6.5], [5.612, 5.1518, 6.5], [0.0, 0.0, 8.1503], [-4.9669, 7.8581, 9.2036], [-7.2676, 6.1077, 9.2036], [2.3007, 3.2401, 9.2036], [1.6556, 4.0346, 6.5], [-0.645, 2.2842, 6.5], [-1.0106, 5.1518, 6.5], [3.3113, 5.7353, 8.1503], [-1.6556, 2.1228, 9.2036], [5.9775, 6.1077, 9.2036], [-4.3219, 3.2401, 9.2036], [-0.0114, 7.641, 11.001], [1.6629, 9.3037, 12.7395], [-6.0039, 5.3722, 12.7509], [4.3452, 8.2654, 12.795], [-3.3172, 5.7205, 13.83], [-1.8485, 7.3817, 15.2705], [0.6962, 9.3876, 15.2844], [1.0793, 6.1892, 15.379], [3.3144, 1.9148, 11.0088], [4.9555, 3.5826, 12.8221], [7.2206, 5.3466, 12.7738], [-2.2857, 8.2811, 12.7652], [0.0188, 0.0098, 13.8417], [1.591, 1.727, 15.1779], [4.0719, 3.4574, 15.7245], [-5.4634, 6.1468, 15.2775], [-3.2985, 1.9196, 11.0073], [-1.6043, 3.5669, 12.7669], [0.5721, 5.3688, 12.7528], [1.0391, 2.5447, 12.8124], [3.3584, 5.7417, 13.6689], [4.7907, 7.3582, 15.3507], [-2.5894, 3.6501, 15.2889], [7.7866, 6.2163, 15.2728], [-6.6181, 3.8113, 10.8539], [-1.6904, 5.9068, 11.8977], [-0.668, 9.965, 11.9041], [2.3211, 7.053, 11.8789], [-0.0252, 7.6481, 13.3906], [-4.8164, 3.9514, 14.6543], [2.5626, 8.0065, 14.5576], [-7.6308, 5.2905, 14.5866], [6.6132, 3.8288, 10.8583], [-8.2789, 5.8965, 11.8969], [2.5869, 4.2332, 11.9855], [-4.2816, 7.0767, 11.9213], [3.2989, 1.9115, 13.4004], [-1.5327, 9.7314, 14.6138], [-4.098, 7.9401, 14.6431], [5.6606, 5.2018, 14.6248], [-0.0096, 3.8223, 10.8298], [4.9525, 5.9182, 11.883], [-3.9824, 4.2174, 11.9145], [-0.9541, 1.3227, 11.9134], [-3.2914, 1.8983, 13.3962], [1.9764, 3.3667, 16.5762], [-0.6983, 2.2564, 14.619], [-0.9696, 5.2836, 14.6092], [3.2176, 5.6511, 15.9138]]}}}}, "for reference, copper's adatom on (111), calculated alike": {"migration barrier, eV": {"r²SCAN": 0.05, "PBEsol": 0.05, "RPBE": 0.05}, "activation energy, with its formation, eV": {"r²SCAN": 0.94, "PBEsol": 0.99, "RPBE": 0.75}}, "doubts": ["Some of these results are doubtful; see the notes after them."], "notes_on_the_results": {"doubts": ["The search found other magnetic states, lower by up to 0.06 eV in r²SCAN. Their energies are used, but their structures weren't relaxed again. r²SCAN tends to overstate metals' magnetism.", "In r²SCAN the Rh adatom on (111) forms for under 0.15 eV, so in equilibrium this face wouldn't stay as it was cut."]}, "run_times": ["r²SCAN relaxation of the crystal, and its stresses in each functional, in the DFT code (8 atoms): 77 s on 16 vCPUs (AMD EPYC).", "r²SCAN relaxation of the clean face in the DFT code (30 atoms): 27 s on 16 vCPUs (AMD EPYC).", "r²SCAN relaxation, 6 runs (90 to 91 atoms): 9 to 14 s each on one H100.", "r²SCAN single point, with a search for lower electronic states, in the DFT code, 11 runs (90 to 91 atoms): 33 to 80 s each on one H100.", "PBEsol single point, with a search for lower electronic states, in the DFT code (90 atoms): 123 s on 16 vCPUs (AMD EPYC).", "RPBE single point, with a search for lower electronic states, in the DFT code (90 atoms): 145 s on 16 vCPUs (Intel Xeon).", "r²SCAN vibrations in the DFT code (90 atoms): 1,757 s on 16 vCPUs (Intel Xeon).", "search for forms and paths on a learned potential, 2 runs (91 atoms): 609 to 662 s each on 16 vCPUs (Intel Xeon).", "r²SCAN single points on proposed structures in the DFT code, 2 runs (91 atoms): 48 to 232 s each on 16 vCPUs (Intel Xeon).", "r²SCAN climbing-image elastic band in the DFT code, 6 runs (91 atoms): 25 to 44 s each on one H100.", "PBEsol single point, with a search for lower electronic states, in the DFT code, 10 runs (91 atoms): 14 to 26 s each on one H100.", "RPBE single point, with a search for lower electronic states, in the DFT code, 10 runs (91 atoms): 14 to 26 s each on one H100.", "r²SCAN vibrations, for some of the atoms, in the DFT code, 10 runs (91 atoms): 85 to 124 s each on one H100.", "r²SCAN single points on proposed structures in the DFT code (91 atoms): 19 s on one H100."]}